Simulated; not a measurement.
{"formula": "ScZrCo2", "space_group": "P4/mmm", "property": "Bader charges", "method": {"name": "r²SCAN, with Bader's analysis of the density", "program": "our DFT code", "known_error": "In our tests on over 100 crystals, our DFT code's and VASP's mean charges of an element differed by 0.01 e in the median, and by about 0.3 e at most, in perchlorates, where our DFT code's match a calculation with all the electrons."}, "notes": ["A Bader charge is not an oxidation state: in a salt it's usually smaller, and in an alloy it also counts how the atoms share the space.", "Our own script averages the atoms' charges, and gives any maximum of the density on a bond between two like atoms of a non-metal or metalloid to those atoms.", "Electrons between the atoms, as in an electride, count as an atom's unless the density has a maximum there.", "The remaining notes are on the crystal's structure and ground state.", "r²SCAN puts the magnetic metals Cr, Fe and Co too low in energy beside many of their compounds, so one that has been made can seem unstable, most of all where that element is among its competing phases.", "r²SCAN can give a metal moments that are too large, or that the real one lacks, and can choose the wrong order."], "values": {"mean_charges_e": {"Sc": 1.47, "Zr": 1.33, "Co": -1.4}, "mean_basin_volumes_Å3": {"Sc": 10.7, "Zr": 14.5, "Co": 19.4}}, "structure": {"cell": {"a": 4.492, "c": 3.171}, "sites": [["Sc", "1a", 0, 0, 0], ["Zr", "1c", 0.5, 0.5, 0], ["Co", "2e", 0, 0.5, 0.5]], "relaxed_in": "r²SCAN", "starting_structure": "a calculated one from the Alexandria database"}, "ground_state": {"method": "r²SCAN", "program": "our DFT code", "energy_above_hull_meV_per_atom": 5, "magnetic_order": "ferromagnetic"}, "notes_on_the_results": {"notes": ["The remaining notes are on the crystal's structure and ground state.", "The crystal lies 5 meV per atom above another structure of this formula, one from the Materials Project in space group Fm-3m."]}, "run_times": {"this_property": ["Our DFT code, r²SCAN single point with Bader charges (4 atoms, 3,328 k-points, spin-polarised): 79 s on 4 vCPUs (AMD EPYC)."]}}